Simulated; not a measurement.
{"formula": "FeUI6", "space_group": "C2/m", "property": "orbital make-up of the electronic states", "method": {"name": "r²SCAN+U+rVV10 (U = 2.5 eV on Fe), with Löwdin's projections of the states", "program": "our DFT code", "known_error": "In our tests on eleven compounds of Cr to Ni, VASP's U, which acts on other orbitals than our DFT code's, gave the d states 1 to 9 points more of the valence edge, in one made the lowest empty state another band's, and moved the d states' centre up by up to 0.4 eV and the anion's p down by up to 0.6 in the five where those were compared, while another choice of orbitals often changes a share by 10 to 60% of itself."}, "notes": ["Our DFT code projects the states on free atoms' orbitals, made orthogonal by Löwdin's method, and our own script averages over energy, so counts and shares are approximate.", "A shell's centre is the mean energy of the middle 80% of its filled states, over all its element's atoms, and its marks are the means around their 10% and 90% points. Its count includes its share of the bonds, so a formally empty shell has one too.", "Energies are from the valence-band top, and states are counted down to −12 eV, or −17 for U 6d and I 5p. A shell may have gaps between its marks, so its centre is a mean and needn't be a level. Weight in a distant band can pull a mark far out, and the centre too.", "The U lowers the filled states of the shell that it acts on and raises the empty ones, so these figures depend on its size.", "In reality the 5f states of U are much changed by spin–orbit coupling and by correlation, which are left out, so their figures are only a rough guide.", "The shares of the highest filled and the lowest empty state are means over any states that are degenerate with them. Those within 0.3 eV can differ, since a flatter band nearby can outweigh that state.", "The rest of the states lies in shells that aren't named, such as most elements' outer s, or in no orbital, as between the atoms. Most metals' empty p shells aren't projected on, so their neighbours' counts and shares take in part of that weight.", "The d shell of U is wide enough to take in part of the neighbours' states, so its weight in the filled states can be too high.", "These states are calculated without spin–orbit coupling, which would split I 5p.", "The remaining notes are on the crystal's structure and ground state.", "A partly filled 5f shell has several states in r²SCAN, and a calculation can end in one that is up to 0.1 eV per atom above the lowest, with another gap and another ranking of the magnetic orders.", "The ground state's moments on uranium are the spins alone, without the orbital moments that spin–orbit coupling brings. The real moments on uranium, and their order, may be quite different, or they may vanish.", "r²SCAN puts the filled 5f levels of uranium too high and the empty ones too low, so the real gap may be much wider than r²SCAN's, as it was by 1.5 to 2 eV in our tests of three dioxides.", "r²SCAN+U+rVV10 can choose the wrong magnetic order, or give one to a crystal that really has none."], "caution": "The crystal's structure or ground state is in some doubt; see the notes after the results.", "structure": {"cell": {"a": 7.294, "b": 12.597, "c": 6.945, "beta": 90.41}, "sites": [["Fe", "2a", 0, 0, 0], ["U", "2c", 0, 0, 0.5], ["I", "4i", 0.3247, 0, 0.7647], ["I", "8j", 0.164, 0.1615, 0.2338]], "relaxed_in": "r²SCAN+U+rVV10 (U = 2.5 eV on Fe)", "starting_structure": "a calculated one from the Alexandria database"}, "values": {"filled_shells": {"Fe 3d": {"electrons_per_atom": 6.3, "centre_eV": -4.72, "lower_mark_eV": -5.8, "upper_mark_eV": -1.5}, "U 6d": {"electrons_per_atom": 2.5, "centre_eV": null, "lower_mark_eV": null, "upper_mark_eV": -1.7}, "U 5f": {"electrons_per_atom": 2.9, "centre_eV": -0.56, "lower_mark_eV": -1.9, "upper_mark_eV": 0.0}, "I 5p": {"electrons_per_atom": 5.2, "centre_eV": -2.09, "lower_mark_eV": -3.6, "upper_mark_eV": -0.9}}, "shares_within_0.3_eV_of_the_valence_band_top_percent": {"U 5f": 85, "I 5p": 13, "Fe 3d": 1, "the rest": 1}, "shares_within_0.3_eV_of_the_conduction_band_bottom_percent": {"U 5f": 78, "I 5p": 17, "Fe 3d": 4, "the rest": 1}, "shares_of_the_highest_filled_state_percent": {"U 5f": 82, "I 5p": 14, "Fe 3d": 3}, "shares_of_the_lowest_empty_state_percent": {"U 5f": 79, "I 5p": 12, "Fe 3d": 8, "the rest": 1}}, "ground_state": {"method": "r²SCAN+U+rVV10", "program": "our DFT code", "energy_above_hull_meV_per_atom": 0, "magnetic_order": "antiferromagnetic"}, "notes_on_the_results": {"notes": ["Part of U 6d lies far down, among the s bands, which pull its lower mark down to −12.3 eV, and can pull its centre too, which comes out at −3.90 eV, so neither is given as a value.", "The remaining notes are on the crystal's structure and ground state.", "The crystal's structure is within 0.1 Å of space group P-31m.", "The electrons with a U may settle in several states, and this is the lowest that a search found in this cell."]}, "run_times": {"this_property": ["Our DFT code, r²SCAN+U+rVV10 single point with density of states (16 atoms, 60 k-points, 320-point k-mesh for the density of states, spin-polarised): 3.6 min on 16 vCPUs (AMD EPYC)."]}}